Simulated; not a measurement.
{"formula": "MnAuInTe3", "space_group": "Cmcm", "property": "orbital make-up of the electronic states", "method": {"name": "r²SCAN+rVV10, with Löwdin's projections of the states", "program": "our DFT code", "known_error": "In our tests on 61 crystals, our DFT code and VASP agreed within 0.05 eV on a centre and 1 point on a share nine times in ten, but another choice of orbitals often changes a share by 10 to 60% of itself, and typically moves a centre by 0.1 eV, or by 0.3 for an early metal's d and 0.7 for a metal's p."}, "notes": ["Our DFT code projects the states on free atoms' orbitals, made orthogonal by Löwdin's method, and our own script averages over energy, so counts and shares are approximate.", "A shell's centre is the mean energy of the middle 80% of its filled states, over all its element's atoms, and its marks are the means around their 10% and 90% points. Its count includes its share of the bonds, so a formally empty shell has one too.", "Energies are from the Fermi level, and states are counted down to −12 eV, or −17 for In 5s, In 5p, Te 5s and Te 5p. A shell may have gaps between its marks, so its centre is a mean and needn't be a level. Weight in a distant band can pull a mark far out, and the centre too.", "Densities of states are of both spins, and are converged to about 5%, except beside narrow peaks and in dips. Those at the Fermi level are averaged over about 0.1 eV, so beside a steep edge they take in its tail.", "The rest of the states lies in shells that aren't named, such as most elements' outer s, or in no orbital, as between the atoms. Most metals' empty p shells aren't projected on, so their neighbours' counts and shares take in part of that weight.", "These states are calculated without spin–orbit coupling, which would split Au 5d, In 5p and Te 5p.", "The remaining notes are on the crystal's structure and ground state.", "r²SCAN+rVV10 can give a metal moments that are too large, or that the real one lacks, and can choose the wrong order."], "values": {"filled_shells": {"Mn 3d": {"electrons_per_atom": 5.4, "centre_eV": -3.55, "lower_mark_eV": -4.5, "upper_mark_eV": -1.8}, "Au 5d": {"electrons_per_atom": 9.6, "centre_eV": -4.68, "lower_mark_eV": -5.8, "upper_mark_eV": -3.3}, "In 5s": {"electrons_per_atom": 1.5, "centre_eV": -4.81, "lower_mark_eV": -8.0, "upper_mark_eV": -0.6}, "In 5p": {"electrons_per_atom": 1.7, "centre_eV": null, "lower_mark_eV": null, "upper_mark_eV": -0.9}, "Te 5s": {"electrons_per_atom": 1.8, "centre_eV": -11.44, "lower_mark_eV": -12.3, "upper_mark_eV": -7.6}, "Te 5p": {"electrons_per_atom": 4.4, "centre_eV": -2.94, "lower_mark_eV": -5.7, "upper_mark_eV": -0.8}}, "states_at_the_fermi_level_per_eV_per_atom": 0.31, "mean_states_per_eV_per_atom_in_ranges_from_the_fermi_level": {"−1.5 to 0 eV": 0.5, "−0.3 to 0 eV": 0.34, "0 to 0.3 eV": 0.36, "0 to 1.5 eV": 0.36}, "shares_at_the_fermi_level_percent": {"Te 5p": 56, "In 5s": 13, "Mn 3d": 10, "In 5p": 8, "Au 5d": 6, "Te 5s": 2, "the rest": 6}, "states_at_the_fermi_level_per_eV_per_atom_of_its_element": {"Mn 3d": 0.19, "Au 5d": 0.12, "In 5s": 0.24, "In 5p": 0.14, "Te 5s": 0.01, "Te 5p": 0.35}}, "structure": {"cell": {"a": 4.081, "b": 13.506, "c": 11.48}, "sites": [["Mn", "4a", 0, 0, 0], ["Au", "4c", 0, 0.3445, 0.25], ["In", "4c", 0, 0.7012, 0.25], ["Te", "4c", 0, 0.0401, 0.25], ["Te", "8f", 0, 0.3639, 0.0211]], "relaxed_in": "r²SCAN+rVV10", "starting_structure": "a calculated one from the Open Quantum Materials Database"}, "ground_state": {"method": "r²SCAN+rVV10", "program": "our DFT code", "energy_above_hull_meV_per_atom": 73, "magnetic_order": "ferromagnetic"}, "notes_on_the_results": {"notes": ["Part of In 5p lies far down, among the s bands, which pull its lower mark down to −11.7 eV, and can pull its centre too, which comes out at −4.64 eV, so neither is given as a value.", "Within 1.5 eV of the Fermi level the density of states, per eV and atom and averaged over about 0.1 eV, is highest (0.81) at the upper end of that range. Within 1.5 eV of the Fermi level it is lowest (0.25) at +0.85 eV.", "The remaining notes are on the crystal's structure and ground state.", "The crystal's relaxation began in space group Pnma with 24 atoms in the primitive cell, and ended within 0.03 Å of the higher symmetry of space group Cmcm."]}, "run_times": {"this_property": ["Our DFT code, r²SCAN+rVV10 single point with density of states (24 atoms, 81 k-points, 480-point k-mesh for the density of states, spin-polarised): 8.4 min on 16 vCPUs (Intel Xeon)."]}}